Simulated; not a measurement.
{"defect": "a vacancy of O", "place": "4.1 Å from the electrode's outer plane at interface 1, in the amorphous HfO₂", "stack": "amorphous HfO₂ between W(110) electrodes", "series": ["A vacancy of O, in a stack of amorphous HfO₂ between W(110) electrodes, by its depth"], "model": "The clean cell has 236 atoms and an area of 114 Å², with sides of 10.4 and 11.0 Å. It repeats the electrode and the oxide with no vacuum, so it's a shorted capacitor with two interfaces, whose outer planes of metal are 19.4 Å apart. The electrode is 5 atomic planes of bcc W(110). It has r²SCAN's lattice. The oxide has its exact formula, with no further oxygen for the electrode. So thin a glass lies partly in layers along the electrodes. In r²SCAN this glass's bands lie about 0.3 eV lower in its middle than near its faces, which a charged defect feels, and which the given edges average out. The learned potential PET-MAD melted the oxide and cooled it over 19 ps to its bulk's density, with springs that kept the electrode whole and the layers from mixing. r²SCAN took one of 2 such stacks, in which less space charge was frozen than in the lowest, moved oxygen between its faces and its middle to let out a frozen charge, tried 56 local disturbances on it (none of the last round lowered it by over 0.06 eV), and relaxed its atoms and period. It is one model, and a real interface has many structures. A barrier comes from a straight line through the oxide's inner potentials, extended towards the metal, though in a glass they can bend. ", "method": "Plane-wave PAW DFT, with waves that fade out about a cutoff of 510 eV and end at 561, a shifted 2×2×1 k-mesh and 0.2 eV of Gaussian smearing, extrapolated to none. The meta-GGA r²SCAN and the screened hybrid HSE06 each relaxed all the atoms, and the meta-GGA LAK is a single point on r²SCAN's structures. Each functional's last run had a search for lower electronic states, and a free spin unless a note says otherwise. A hybrid gives the oxide the widest gap of these, and is the least suited to the metal. The learned potential PET-MAD relaxed 11 starts at this site. r²SCAN relaxed 3 of the resulting forms and the unrelaxed site, and then the lowest with its ions moved as for a higher and a lower charge. HSE06 began from r²SCAN's lowest, from any near rival of another charge, from the unrelaxed site, and with those moves if a level lay near the Fermi level. Before r²SCAN's lowest form was chosen, another learned potential relaxed 64 distortions of the best so far, and r²SCAN relaxed 1 of the new forms that it gave. The lattice is the clean stack's. Every formation energy includes r²SCAN's step to a 4×4×1 mesh, which is −0.04 eV. The oxide's band edges are its bulk's in the same functional, lined up by the potential at its inner atoms. A glass's lie in the tails of its bands. The cell is neutral, so any charge on the defect comes from the electrodes, whose Fermi level sets it. Every value is for this cell's 8.8 × 10¹³ defects per cm², with no correction to a lone defect. Inside the oxide that density favours smaller charges, lowers a positive defect's levels and raises a negative one's. No value has vibrations or temperature.", "known_errors": "Against 10 measured barriers for electrons, in stacks with stoichiometric interfaces, HSE06 was 1.34 eV off on average (42% of their size), mostly too low. That failed our check, as it did no better between like cases than predicting no change. Against 8 measured barriers for electrons, in stacks with oxidised interfaces, HSE06 was 0.80 eV off on average (25% of their size), mostly too low. That failed our check, as it did no better between like cases than predicting no change. A defect's shift of the barrier had the measured sign in 9 of 9 cases in HSE06, as a median over sites, though 7 of those medians were under 0.1 eV. No formation energy or size of a shift was checked. Where this model's barriers differ from a real gate's, a defect inside the oxide can take another charge there, and its energy differs by about its charge times that. In r²SCAN, doubling the cell's area (at one k-point) lowered the formation energies of charged defects inside the oxide by 0.07 to 0.21 eV in HfO₂ (four cases, averaging 3.5% of their mean size) and by 0.4 to 0.5 eV in SiO₂ (three, 23%). It moved two in amorphous Al₂O₃ by −0.1 and +0.7 eV, the second of which had rebuilt the small cell's glass, and two at an interface by up to 0.06 eV. A harder search, from other random starts, agreed within 0.02 eV in 22 of 23 sampled cases, and lowered one O vacancy in a glass by 1.4 eV (23%). Both used only PET-MAD. Further starts from another learned potential lowered 5 of 50 cases by over 0.1 eV, by a median of 0.4 eV (19%) and up to 4.8, and the method says whether this case had those. No search annealed, so a lower form can still be missed, above all in a glass.", "notes": ["In HSE06 the bonding also changed over 5 Å from the defect (W73–O197), which is particular to this model, and the bands' shifts include that dipole. Atoms there moved by up to 0.8 Å, so in another cell the energy could differ by half an eV or more."], "conventions": "A formation energy exchanges atoms with O₂ molecules. Edges and peaks count from the Fermi level, and the near atoms' places from the defect, with z rising through the oxide from interface 1 to 2. The barrier runs from the Fermi level to the oxide's conduction edge, and HSE06's is for its own relaxed stack. The bands' shift fades towards a far electrode because the two are shorted. The barrier's shift follows that of the bands back to the nearer interface, and a positive one raises the electrode's effective work function. A peak is one in the density of Kohn–Sham states on the oxide's atoms near the defect, between −5 and +2.8 eV, and isn't a charge transition level. An orbital of both spins that lay wholly on those atoms would count as two states. The energy of moving this site's O atom elsewhere is the vacancy's formation energy plus that of the O in its new place, in a separate cell with r²SCAN's structure, so the two don't interact. A negative scavenging energy means that the electrode's interior would take it. An O that is added at the interface often takes another's site and pushes that one along it or into the oxide, so its energy depends on this model's structure.", "the_site_in_the_clean_stack_in_r²SCAN": [{"atom": "O131", "bonds_angstrom": ["Hf 2.18", "Hf 2.20", "Hf 2.21", "Hf 2.25"], "bader_charge": -1.36}], "formation_energy_eV": {"HSE06": 4.96, "LAK": 5.21, "r²SCAN": 5.25}, "scavenging_energies_eV": {"between the electrode's inner atoms": {"HSE06": 5.47, "LAK": 5.87, "r²SCAN": 5.42}}, "moving_its_O_to_the_nearer_interface_eV": {"HSE06": 0.59, "LAK": 0.91, "r²SCAN": 0.74}, "electron_barrier_of_the_clean_interface_eV": {"HSE06": 1.52, "LAK": 1.29, "r²SCAN": 1.22}, "shift_of_that_barrier_eV": {"HSE06": -0.26, "LAK": -0.3, "r²SCAN": -0.28}, "agreement_of_the_functionals": {"formation_energy": "the same sign in all, with a spread of 0.29 eV, or 6% of its mean size", "shift_of_the_barrier": "the same sign in all, with a spread of 0.04 eV, or 14% of its mean size"}, "relaxed_structure": {"HSE06": {"bonds_angstrom": {"Hf134": {"O95": 2.06, "O135": 2.06, "O170": 2.11, "O189": 2.13, "O236": 2.24, "W71": 2.78}, "Hf186": {"O166": 2.01, "O189": 2.06, "O124": 2.07, "O115": 2.07, "O232": 2.18, "O175": 2.19, "O236": 2.68}, "Hf107": {"O112": 2.01, "O236": 2.01, "O145": 2.07, "O230": 2.13, "O124": 2.17, "O210": 2.23}, "Hf195": {"O170": 2.07, "O213": 2.08, "O112": 2.08, "O172": 2.09, "O196": 2.16, "W66": 3.45}}, "distances_across_the_vacancy_angstrom": {"Hf134–Hf195": {"now": 3.64, "clean": 3.34}, "Hf186–Hf107": {"now": 3.59, "clean": 3.4}, "Hf107–Hf195": {"now": 3.85, "clean": 3.42}, "Hf134–Hf186": {"now": 3.66, "clean": 3.44}, "Hf134–Hf107": {"now": 3.66, "clean": 3.68}, "Hf186–Hf195": {"now": 4.77, "clean": 4.2}}, "new_bonds_between_host_atoms_angstrom": {"W66–Hf195": 3.45, "Hf139–O197": 2.08, "Hf186–O236": 2.68}, "broken_bonds_angstrom": {"W73–O197": 3.2, "Hf139–O236": 3.36}, "largest_move_of_a_host_atom_angstrom": {"within 5 Å": 0.88, "beyond": 0.76}, "near_atoms_angstrom": {"O236": [1.63, 0.67, 0.48], "O112": [-1.47, 1.31, 0.41], "O189": [1.21, -1.67, -0.64], "Hf134": [1.43, 0.16, -1.69], "Hf107": [0.22, 1.82, 1.34], "Hf186": [0.82, -1.72, 1.39], "O124": [0.05, -0.07, 2.38], "O170": [-0.54, -0.28, -2.3], "Hf195": [-2.16, 0.68, -1.46], "O95": [0.89, 2.15, -1.83], "O115": [2.78, -1.25, 1.82], "O143": [-1.55, -3.16, -0.49], "O145": [0.84, 3.52, 0.33], "O166": [-0.53, -3.14, 1.8], "O213": [-3.43, -0.91, -0.99], "O230": [-1.27, 2.26, 2.79], "O172": [-1.89, 2.68, -1.97], "O135": [3.36, -0.09, -2.38], "O232": [2.04, -3.48, 0.98], "O196": [-3.86, 1.74, -0.64], "O210": [1.31, 2.77, 3.04], "O175": [1.27, -2.33, 3.44], "W71": [0.8, -0.82, -4.21], "W66": [-4.28, 0.69, -4.19]}}, "r²SCAN": {"bonds_angstrom": {"Hf134": {"O135": 2.06, "O95": 2.06, "O170": 2.1, "O189": 2.13, "O236": 2.22, "W71": 2.79}, "Hf186": {"O166": 2.01, "O189": 2.06, "O115": 2.06, "O124": 2.07, "O232": 2.19, "O175": 2.21, "O236": 2.65}, "Hf107": {"O112": 2.01, "O236": 2.02, "O145": 2.07, "O230": 2.14, "O124": 2.17, "O210": 2.23}, "Hf195": {"O170": 2.06, "O213": 2.08, "O112": 2.09, "O172": 2.09, "O196": 2.16, "W66": 3.45}}, "distances_across_the_vacancy_angstrom": {"Hf134–Hf195": {"now": 3.64, "clean": 3.36}, "Hf186–Hf107": {"now": 3.58, "clean": 3.42}, "Hf107–Hf195": {"now": 3.86, "clean": 3.43}, "Hf134–Hf186": {"now": 3.63, "clean": 3.43}, "Hf134–Hf107": {"now": 3.65, "clean": 3.68}, "Hf186–Hf195": {"now": 4.76, "clean": 4.17}}, "new_bonds_between_host_atoms_angstrom": {"W66–Hf195": 3.45, "Hf186–O236": 2.65}, "broken_bonds_angstrom": {"Hf139–O236": 3.37}, "largest_move_of_a_host_atom_angstrom": {"within 5 Å": 0.96, "beyond": 0.25}}}, "other_minima_without_the_electronic_search": {"HSE06": [{"eV_higher": 0.75}], "r²SCAN": [{"eV_higher": 0.6}]}, "electrons": {"HSE06": {"oxide_edges_nearest_the_defect_in_the_clean_stack_eV": {"valence": -4.04, "conduction": 1.52}, "those_edges_as_the_layer_of_defects_shifts_them_eV": {"valence": -4.19, "conduction": 1.36}, "peaks_that_it_adds_in_that_gap": "none found", "bader_electrons_gained_by_the_electrode": 0.79, "bader_charges": {"Hf134": 2.43, "Hf186": 2.76, "Hf107": 2.74, "Hf195": 2.5}, "their_changes_from_the_clean_stack": {"Hf134": 0.04, "Hf186": -0.01, "Hf107": -0.02, "Hf195": -0.16}, "spin_on_the_near_atoms_muB": 0.0, "shift_of_the_oxide's_bands_eV_by_distance_from_that_interface": {"4 Å": -0.15, "7 Å": -0.15, "10 Å": -0.14, "13 Å": -0.1, "16 Å": -0.06}}, "LAK": {"oxide_edges_nearest_the_defect_in_the_clean_stack_eV": {"valence": -3.31, "conduction": 1.27}, "those_edges_as_the_layer_of_defects_shifts_them_eV": {"valence": -3.49, "conduction": 1.09}, "peaks_that_it_adds_in_that_gap": "none found", "bader_electrons_gained_by_the_electrode": 0.74, "bader_charges": {"Hf134": 2.46, "Hf186": 2.76, "Hf107": 2.74, "Hf195": 2.51}, "their_changes_from_the_clean_stack": {"Hf134": 0.05, "Hf186": -0.01, "Hf107": -0.03, "Hf195": -0.16}, "spin_on_the_near_atoms_muB": 0.0, "shift_of_the_oxide's_bands_eV_by_distance_from_that_interface": {"4 Å": -0.17, "7 Å": -0.16, "10 Å": -0.16, "13 Å": -0.1, "16 Å": -0.06}}, "r²SCAN": {"oxide_edges_nearest_the_defect_in_the_clean_stack_eV": {"valence": -3.23, "conduction": 1.21}, "those_edges_as_the_layer_of_defects_shifts_them_eV": {"valence": -3.4, "conduction": 1.04}, "peaks_that_it_adds_in_that_gap": "none found", "bader_electrons_gained_by_the_electrode": 0.69, "bader_charges": {"Hf134": 2.39, "Hf186": 2.71, "Hf107": 2.69, "Hf195": 2.44}, "their_changes_from_the_clean_stack": {"Hf134": 0.04, "Hf186": -0.01, "Hf107": -0.03, "Hf195": -0.17}, "spin_on_the_near_atoms_muB": 0.0, "shift_of_the_oxide's_bands_eV_by_distance_from_that_interface": {"4 Å": -0.16, "7 Å": -0.15, "10 Å": -0.14, "13 Å": -0.09, "16 Å": -0.05}}}, "run_times": ["search of the defect's forms with the learned potential PET-MAD, 3 runs (235 to 237 atoms): 204 to 303 s each on 16 vCPUs (Intel Xeon).", "relaxation with r²SCAN, 19 runs (236 to 237 atoms): 138 to 1,194 s each on 16 vCPUs (AMD EPYC, Intel Xeon).", "single point with r²SCAN, 9 runs (235 to 237 atoms): 266 to 1,182 s each on 32 vCPUs (AMD EPYC, Intel Xeon).", "relaxation with r²SCAN, 7 runs (235 atoms): 559 to 1,146 s each on 32 vCPUs (AMD EPYC, Intel Xeon).", "relaxations with a learned potential, and not DFT, 3 runs (235 to 237 atoms): 7 to 18 s each on one shared H100.", "single point with HSE06, 5 runs (235 to 237 atoms): 218 to 299 s each on one H200.", "relaxation with HSE06, 5 runs (235 to 236 atoms): 59 to 96 s each on one H200.", "single point with LAK, 4 runs (235 to 237 atoms): 1,930 to 3,771 s each on 32 vCPUs (AMD EPYC, Intel Xeon).", "single point with LAK (235 atoms): 112 s on one H100.", "survey of an interstitial's places with the learned potential PET-MAD, 2 runs (237 atoms): 112 to 123 s each on 16 vCPUs (Intel Xeon).", "single point with PBEsol, 3 runs (236 to 237 atoms): 424 to 679 s each on 32 vCPUs (AMD EPYC)."]}